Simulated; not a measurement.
{"formula": "HfFe2", "space_group": "Fd-3m", "property": "plasma frequency and Fermi velocity", "method": {"name": "r²SCAN", "program": "The DFT code and BoltzTraP2 26.3.1", "known_error": "In our tests on 28 metals, its plasma frequencies missed the measured ones by 13% in the median and were mostly too high, most of all in the magnets Fe and FeSn, at 1.7 and 2.6 times the measured."}, "notes": ["BoltzTraP2 interpolated the bands from 84 irreducible k-points. The sums over the Fermi surface are at 300 K, without spin–orbit coupling. The plasma frequency is Drude's, unscreened. All electrons are taken to have one mean free path λ, which isn't calculated. Correlations that make electrons heavier are left out.", "These are the figures of the magnetic order that is given, and can change much with that order.", "The remaining notes are on the crystal's structure and ground state.", "r²SCAN can give a metal moments that are too large, or that the real one lacks, and can choose the wrong order."], "structure": {"origin_choice": 2, "cell": {"a": 7.031}, "sites": [["Hf", "8a", 0.125, 0.125, 0.125], ["Fe", "16d", 0.5, 0.5, 0.5]], "relaxed_in": "r²SCAN", "starting_structure": "a calculated one from the Materials Project"}, "values": {"plasma_frequency_eV": 3.98, "rms_fermi_velocity_1e5_m_per_s": 4.37, "resistivity_times_mean_free_path_1e-16_ohm_m2": 14.1, "spin_polarisation_of_current_percent": 26}, "ground_state": {"method": "r²SCAN", "program": "dft", "energy_above_hull_meV_per_atom": 0, "magnetic_order": "ferrimagnetic"}, "notes_on_the_results": {"notes": ["The mean plasma frequency is 3.15 eV for the majority spin and 2.43 eV for the minority spin, which add in squares. In these sums the two spins have 0.22 and 0.24 states per eV and atom, with root-mean-square velocities of 5.04 and 3.66 × 10⁵ m/s. With one relaxation time, the current's spin polarisation is 26%, in favour of the majority spin."]}, "run_times": {"this_property": ["r²SCAN single point with band energies, 2 runs (6 atoms, 1,024 k-points, spin-polarised): 16 s (bands at 84 k-points) and 34 s (bands at 45 k-points) on 4 vCPUs (AMD EPYC).", "r²SCAN single point with band energies (6 atoms, 1,024 k-points, bands at 320 k-points, spin-polarised): 9 s on 16 vCPUs (AMD EPYC).", "BoltzTraP2, band interpolation and Boltzmann transport, 2 runs (6 atoms, 8 bands): 9 s (45 irreducible k-points) and 9 s (84 irreducible k-points) on 4 vCPUs (AMD EPYC).", "Together these used 6.9 vCPU-minutes."]}}